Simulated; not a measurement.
{"formula": "TlCdTeCl", "space_group": "P3m1", "property": "electric field gradients and quadrupole couplings", "method": {"name": "r²SCAN+rVV10", "program": "dft", "known_error": "In our tests on 74 crystals, 83 quadrupole couplings of various elements lay typically 10% from the measured ones, and within 25% four times in five, though small ones can be far off."}, "notes": ["The gradients are for atoms at rest. Vzz is the tensor's principal value of largest size. A coupling is the size of eQVzz/h, for the isotope's tabulated quadrupole moment Q (Stone, IAEA, INDC(NDS)-0833, 2021).", "Spin–orbit coupling is left out, which can move the gradients at and beside Tl and Te. In our tests it moved some heavy elements' by next to nothing, and Bi's in Bi₂Se₃ by over half.", "We haven't compared a gradient at Tl with measurement, so the known error doesn't cover it.", "The remaining notes are on the crystal's structure and ground state.", "Without spin–orbit coupling, the gap in r²SCAN+rVV10 of a halide of Tl or Pb is typically about 10% too narrow.", "With spin–orbit coupling a gap in r²SCAN+rVV10 is usually too narrow, so it needn't be nearer the real one than the gap without."], "values": {"sites": {"Tl": {"Vzz_1e21_V_per_m2": -0.103, "asymmetry": 0.0}, "Cd": {"Vzz_1e21_V_per_m2": 3.31, "asymmetry": 0.0}, "Te": {"Vzz_1e21_V_per_m2": -15.9, "asymmetry": 0.0}, "Cl": {"Vzz_1e21_V_per_m2": 7.21, "asymmetry": 0.0, "Vzz_axis": "along c (towards a neighbouring Cd)", "isotope": "35Cl", "quadrupole_coupling_size_MHz": 14.2, "highest_NQR_line_MHz": 7.12}}}, "structure": {"cell": {"a": 4.585, "c": 7.486}, "sites": [["Tl", "1a", 0, 0, 0], ["Cd", "1b", "1/3", "2/3", 0.4475], ["Te", "1c", "2/3", "1/3", 0.318], ["Cl", "1b", "1/3", "2/3", 0.7881]], "relaxed_in": "r²SCAN+rVV10", "starting_structure": "a calculated one from the Alexandria database"}, "ground_state": {"method": "r²SCAN+rVV10", "program": "dft", "energy_above_hull_meV_per_atom": 63, "magnetic_order": "none"}, "notes_on_the_results": {"notes": ["By Löwdin's projections, Cl's p orbital along the axis of Vzz holds 1.81 electrons, and the two across it 1.86 each on average. These counts move charge from anions to cations, so they compare only between sites with like neighbours, and to about 0.03 electron. In our tests an imbalance of under 0.2 electron followed the gradient poorly."]}, "run_times": {"this_property": ["r²SCAN+rVV10 single point with electric field gradients (4 atoms, 320 k-points): 15 s on 4 vCPUs (Intel Xeon).", "r²SCAN+rVV10 single point (4 atoms, 320 k-points): 18 s on 4 vCPUs (Intel Xeon).", "Together these used 2.2 vCPU-minutes."]}}